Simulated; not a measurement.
{"formula": "Sr4MgNb3O12", "space_group": "Im-3m", "property": "orbital make-up of the electronic states", "method": {"name": "r²SCAN, with Löwdin's projections of the states", "program": "our DFT code", "known_error": "In our tests on 61 crystals, our DFT code and VASP agreed within 0.05 eV on a centre and 1 point on a share nine times in ten, but another choice of orbitals often changes a share by 10 to 60% of itself, and typically moves a centre by 0.1 eV, or by 0.3 for an early metal's d and 0.7 for a metal's p."}, "notes": ["Our DFT code projects the states on free atoms' orbitals, made orthogonal by Löwdin's method, and our own script averages over energy, so counts and shares are approximate.", "A shell's centre is the mean energy of the middle 80% of its filled states, over all its element's atoms, and its marks are the means around their 10% and 90% points. Its count includes its share of the bonds, so a formally empty shell has one too.", "What a shell has below the lowest energy that is counted, as in the 2s bands of N, O and F, is left out, so its count can be short.", "Energies are from the Fermi level, and states are counted down to −12 eV. A shell may have gaps between its marks, so its centre is a mean and needn't be a level. Weight in a distant band can pull a mark far out, and the centre too.", "Densities of states are of both spins, and are converged to about 5%, except beside narrow peaks and in dips. Those at the Fermi level are averaged over about 0.1 eV, so beside a steep edge they take in its tail.", "The rest of the states lies in shells that aren't named, such as most elements' outer s, or in no orbital, as between the atoms. Most metals' empty p shells aren't projected on, so their neighbours' counts and shares take in part of that weight.", "The empty d shell of Sr is projected on for the shares, and not for the counts.", "The d shell of Sr is wide enough to take in part of the neighbours' states, so its weight at the Fermi level can be too high."], "caution": "The crystal's structure or ground state is in some doubt; see the notes after the results.", "values": {"filled_shells": {"Nb 4d": {"electrons_per_atom": 2.7, "centre_eV": -6.75, "lower_mark_eV": -8.3, "upper_mark_eV": -2.3}, "O 2p": {"electrons_per_atom": 5.1, "centre_eV": -5.47, "lower_mark_eV": -7.6, "upper_mark_eV": -3.8}}, "states_at_the_fermi_level_per_eV_per_atom": 0.27, "mean_states_per_eV_per_atom_in_ranges_from_the_fermi_level": {"−1.5 to 0 eV": 0.033, "−0.3 to 0 eV": 0.16, "0 to 0.3 eV": 0.35, "0 to 1.5 eV": 0.33}, "shares_at_the_fermi_level_percent": {"Nb 4d": 76, "O 2p": 18, "Sr 4d": 4, "the rest": 2}, "states_at_the_fermi_level_per_eV_per_atom_of_its_element": {"Sr 4d": 0.053, "Nb 4d": 1.39, "O 2p": 0.081}}, "structure": {"cell": {"a": 8.034}, "sites": [["Sr", "8c", 0.25, 0.25, 0.25], ["Mg", "2a", 0, 0, 0], ["Nb", "6b", 0, 0.5, 0.5], ["O", "12d", 0.25, 0, 0.5], ["O", "12e", 0.2572, 0, 0]], "relaxed_in": "r²SCAN", "starting_structure": "a calculated one from the Alexandria database"}, "ground_state": {"method": "r²SCAN", "program": "our DFT code", "energy_above_hull_meV_per_atom": 37, "magnetic_order": "none"}, "notes_on_the_results": {"notes": ["Within 1.5 eV of the Fermi level the density of states, per eV and atom and averaged over about 0.1 eV, is highest (0.73) at +1.35 eV. Unaveraged, it is under 0.002, as in a gap or a very light band, from about −3.43 to −0.33 eV.", "The remaining notes are on the crystal's structure and ground state.", "The ground state's Fermi level lies about 0.3 eV above a gap of about 3.1 eV, with 1 electron between them for every 20 atoms. A functional without exact exchange, or a high symmetry, can spread out a carrier that the real crystal traps."]}, "run_times": {"this_property": ["Our DFT code, r²SCAN single point with density of states, 2 runs (20 atoms, 6×6×6 k-mesh, 12×12×12 k-mesh for the density of states): 12 to 18 s each on 16 vCPUs (AMD EPYC).", "Of these, the runs added for the analysis of the shells (methods run: r²SCAN) used 3.2 vCPU-minutes.", "Of these, the runs added for the analysis of the Fermi level (methods run: r²SCAN) used 4.8 vCPU-minutes.", "A calculation may also rest on runs that weren't added for it."]}}